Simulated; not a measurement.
{"formula": "Sr3ZnGe2O8", "space_group": "P-3m1", "property": "electronic permittivity and Born charges", "method": {"name": "HSE06 perturbation theory, with the ions held, on the structure from r²SCAN", "program": "dft", "known_error": "In our tests of HSE06 on 19 crystals without moments, the electronic permittivity was typically 2% from the measured one, and at worst 35% too low."}, "notes": ["The indices and the reflectance, at normal incidence, hold well below the gap and above the vibrations, and the polarisability is by Clausius and Mossotti's relation. A single permittivity is a mean over directions, and the single index and the reflectance follow from the mean electronic permittivity. The principal indices are listed lowest first, and the birefringence is their spread.", "Tensors have x along a and y in the plane of a and b, and a Born tensor is that of the atom at its site's listed position, with a row for each direction of the field. An element's sites are numbered in the structure's order.", "The remaining notes are on the crystal's structure and ground state.", "The gap in r²SCAN is typically 20 to 30% too narrow, by our tests."], "caution": "Some of these results are doubtful; see the notes after them.", "values": {"electronic_permittivity": 3.31, "refractive_index": 1.82, "principal_refractive_indices": [1.798, 1.798, 1.862], "birefringence": 0.063, "reflectance_below_the_gap": 0.085, "electronic_polarisability_Å3_per_formula_unit": 19.8, "electronic_permittivity_tensor": [[3.23, 0, 0], [0, 3.23, 0], [0, 0, 3.47]], "born_charges_e": [{"site": "Sr1", "mean": 2.59, "tensor": [[2.5, 0, 0], [0, 2.5, 0], [0, 0, 2.76]]}, {"site": "Sr2", "mean": 2.54, "tensor": [[2.4, 0, 0], [0, 2.4, 0], [0, 0, 2.82]]}, {"site": "Zn", "mean": 2.6, "tensor": [[2.59, 0, 0], [0, 2.59, 0], [0, 0, 2.61]]}, {"site": "Ge", "mean": 3.08, "tensor": [[3.0, 0, 0], [0, 3.0, 0], [0, 0, 3.23]]}, {"site": "O1", "mean": -2.0, "tensor": [[-1.54, 0, 0], [0, -1.54, 0], [0, 0, -2.92]]}, {"site": "O2", "mean": -2.07, "tensor": [[-2.34, 0.35, -0.37], [0.35, -1.94, 0.22], [-0.27, 0.15, -1.94]]}]}, "structure": {"cell": {"a": 5.578, "c": 7.065}, "sites": [["Sr", "1a", 0, 0, 0], ["Sr", "2d", "1/3", "2/3", 0.3554], ["Zn", "1b", 0, 0, 0.5], ["Ge", "2d", "1/3", "2/3", 0.7893], ["O", "2d", "1/3", "2/3", 0.0308], ["O", "6i", 0.1674, 0.8326, 0.6858]], "relaxed_in": "r²SCAN", "starting_structure": "a calculated one from the Alexandria database"}, "ground_state": {"method": "r²SCAN", "program": "dft", "energy_above_hull_meV_per_atom": 59, "magnetic_order": "none"}, "notes_on_the_results": {"notes": ["The structure's stability wasn't tested in HSE06. In r²SCAN a vibration at Γ is imaginary, at 80i cm⁻¹."]}, "run_times": {"this_property": ["HSE06 single point (14 atoms, 18 k-points): 7 s on 16 vCPUs (Intel Xeon).", "HSE06 DFPT permittivity and Born charges with their ground state (14 atoms, 18 k-points, further k-points of its own for the field's response): 51 s on 16 vCPUs (Intel Xeon).", "Together these used 15 vCPU-minutes."]}}